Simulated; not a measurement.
{"formula": "VFe4Sn", "space_group": "F-43m", "property": "Bader charges", "method": {"name": "r²SCAN, with Bader's analysis of the density", "program": "our DFT code", "known_error": "In our tests on over 100 crystals, our DFT code's and VASP's mean charges of an element differed by 0.01 e in the median, and by about 0.3 e at most, in perchlorates, where our DFT code's match a calculation with all the electrons."}, "notes": ["A Bader charge is not an oxidation state: in a salt it's usually smaller, and in an alloy it also counts how the atoms share the space.", "Our own script averages the atoms' charges, and gives any maximum of the density on a bond between two like atoms of a non-metal or metalloid to those atoms.", "Electrons between the atoms, as in an electride, count as an atom's unless the density has a maximum there.", "The values leave out spin–orbit coupling.", "The remaining notes are on the crystal's structure and ground state.", "r²SCAN puts the magnetic metals Cr, Fe and Co too low in energy beside many of their compounds, so one that has been made can seem unstable, most of all where that element is among its competing phases. r²SCAN puts grey tin, the reference for Sn, about 0.1 eV per atom too far below white tin, the metal (against the real difference in Mehl et al., arXiv:2010.07168). So a metal's formation energy can be about 0.1 eV too high for each Sn atom, as our fit to measured intermetallics also finds, with a wide scatter. That changes its energy above the hull only where elemental Sn is a competing phase.", "r²SCAN can give a metal moments that are too large, or that the real one lacks, and can choose the wrong order."], "values": {"mean_charges_e": {"V": 0.89, "Fe": -0.17, "Sn": -0.2}, "mean_basin_volumes_Å3": {"V": 12.1, "Fe": 12.9, "Sn": 19.8}}, "structure": {"cell": {"a": 6.936}, "sites": [["V", "4a", 0, 0, 0], ["Fe", "16e", 0.6249, 0.6249, 0.6249], ["Sn", "4c", 0.25, 0.25, 0.25]], "relaxed_in": "r²SCAN", "starting_structure": "a calculated one from the Alexandria database"}, "ground_state": {"method": "r²SCAN", "program": "our DFT code", "energy_above_hull_meV_per_atom": 90, "magnetic_order": "ferrimagnetic"}, "run_times": {"this_property": ["Our DFT code, r²SCAN single point with Bader charges (6 atoms, 1,024 k-points, spin-polarised): 87 s on 4 vCPUs (Intel Xeon)."]}}